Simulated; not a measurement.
{"material": "amorphous Fe₆₅B₂₆Cr₉", "nominal_atomic_percent": {"B": 26.0, "Cr": 9.0, "Fe": 65.0}, "how_its_cells_were_made": "The learned potential PET-OMat-S 1.0 cooled 4 melts of about 100 atoms (starting temperature 2500 to 2900 K) at 68 to 79 K/ps, with its pressure corrected to DFT's, to 45% of their starting temperature, and then to 300 K in a few ps. VASP, in r²SCAN at one k-point, with collinear spin from a ferromagnetic start, then relaxed each glass's atoms and volume at 0 K. So fast a quench leaves more disorder than a real glass has, and the composition may really crystallise or unmix.", "cell": "Number 4 of 4. One cell's values scatter about the glass's.", "atoms_in_the_cell": {"B": 26, "Cr": 9, "Fe": 65}, "structure": {"method": "A learned potential's quench, relaxed in r²SCAN by VASP.", "cubic_cell_side_angstrom": 10.077, "positions_angstrom": {"B": [[4.71, 2.86, 3.79], [3.59, 3.47, 7.09], [1.52, 7.68, 3.35], [7.89, 2.48, 0.31], [4.54, 8.51, 4.64], [3.6, 6.39, 7.57], [4.32, 6.45, 1.94], [8.06, 6.06, 0.95], [7.7, 8.1, 3.5], [8.78, 9.98, 7.01], [0.78, 7.97, 0.13], [8.76, 9.14, 2.49], [2.61, 3.99, 0.35], [5.41, 8.5, 6.27], [9.48, 4.17, 3.49], [8.57, 6.08, 7.03], [1.1, 1.3, 1.72], [2.61, 0.42, 1.93], [8.35, 8.93, 8.3], [8.95, 2.71, 8.95], [1.23, 1.6, 5.75], [9.54, 0.66, 2.3], [7.61, 5.46, 8.31], [6.4, 5.48, 4.44], [3.48, 4.17, 3.94], [2.8, 9.39, 7.98]], "Cr": [[3.89, 2.76, 9.16], [5.32, 2.26, 7.34], [6.56, 9.09, 9.63], [3.97, 0.71, 3.75], [7.08, 4.62, 6.38], [2.6, 4.77, 8.44], [0.81, 3.54, 1.63], [3.21, 2.55, 2.17], [0.91, 9.25, 1.97]], "Fe": [[3.2, 2.43, 5.29], [3.24, 7.96, 6.26], [9.02, 3.86, 7.35], [5.03, 4.05, 5.45], [8.05, 0.89, 8.79], [2.81, 8.99, 0.05], [0.54, 9.58, 8.8], [1.09, 5.65, 0.13], [7.35, 3.59, 4.06], [7.95, 1.01, 3.81], [4.13, 0.09, 6.29], [2.53, 1.49, 7.51], [7.05, 4.23, 1.35], [4.39, 0.31, 8.82], [5.98, 2.14, 2.35], [8.96, 4.56, 9.93], [1.86, 7.44, 8.34], [1.26, 6.93, 5.47], [5.77, 7.19, 3.36], [2.26, 7.14, 1.47], [7.78, 1.77, 6.35], [0.96, 3.23, 9.11], [5.16, 5.06, 7.93], [8.94, 7.04, 9.18], [6.91, 7.39, 7.48], [7.28, 9.21, 5.29], [6.39, 9.97, 7.37], [2.13, 1.2, 9.97], [7.73, 6.84, 5.2], [9.76, 1.46, 0.29], [9.66, 8.02, 4.14], [3.28, 6.58, 3.96], [9.72, 0.23, 5.16], [9.6, 5.25, 5.29], [1.32, 9.56, 6.6], [7.52, 0.58, 1.37], [6.34, 6.23, 9.81], [0.71, 5.77, 3.11], [10.07, 1.6, 7.47], [2.87, 5.0, 2.08], [2.97, 5.2, 5.97], [1.49, 3.78, 4.14], [4.63, 8.03, 8.25], [8.08, 5.78, 3.06], [4.92, 8.1, 0.85], [0.43, 5.62, 7.73], [6.05, 9.58, 3.04], [5.17, 6.54, 5.8], [2.2, 9.26, 4.48], [1.31, 3.6, 6.6], [5.86, 1.53, 4.95], [7.27, 7.82, 1.51], [9.49, 7.96, 6.72], [3.57, 8.64, 2.67], [5.99, 1.72, 9.88], [9.67, 7.16, 1.66], [5.24, 4.74, 2.96], [4.6, 0.43, 1.21], [1.29, 1.38, 3.69], [8.71, 2.67, 2.27], [9.53, 2.74, 5.07], [6.93, 3.6, 8.85], [3.72, 6.29, 9.82], [4.82, 4.29, 0.53], [9.0, 9.13, 0.33]]}}, "density": {"method": "The volume that VASP's r²SCAN gave after the learned potential's quench.", "known_error": "Against 31 measured amorphous metals it was 3% high on average, and its root-mean-square error in a change was 9%.", "g_per_cm3": 7.11}}